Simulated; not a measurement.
{"formula": "Ca2AgAu2", "space_group": "P4/mbm", "property": "Mössbauer parameters", "of": {"nucleus": "197Au"}, "method": {"name": "r²SCAN", "program": "dft", "known_error": "Those of linear gold(I) were 11 to 38% too small, and those of square-planar gold(III) up to 1.9 mm/s off, most of all where the measured one is near zero."}, "notes": ["Spin–orbit coupling is left out, which can move the gradients at and beside Au. In our tests it moved some heavy elements' by next to nothing, and Bi's in Bi₂Se₃ by over half.", "The line was fitted to shifts from −1.47 to +2.45 mm/s, so one outside that range may be further off."], "structure": {"cell": {"a": 7.718, "c": 3.968}, "sites": [["Ca", "4g", 0.1721, 0.6721, 0], ["Ag", "2b", 0, 0, 0.5], ["Au", "4h", 0.3705, 0.8705, 0.5]], "relaxed_in": "r²SCAN", "starting_structure": "a calculated one from the Alexandria database"}, "values": {"sites": {"Au": {"isomer_shift_mm_per_s": null, "quadrupole_splitting_mm_per_s": 2.02, "Vzz_1e21_V_per_m2": 18.9, "asymmetry": 0.21, "Vzz_axis": "along c"}}}, "ground_state": {"method": "r²SCAN", "program": "dft", "energy_above_hull_meV_per_atom": 22, "magnetic_order": "none"}, "notes_on_the_results": {"notes": ["The parameters are for atoms at rest. Velocities are for the γ ray of 77.3 keV. The splitting has the sign of eQVzz, for the ground level's tabulated quadrupole moment Q of +547 mb (Stone, IAEA, INDC(NDS)-0833, 2021).", "At Au the isomer shift comes out as +6.84 mm/s.", "By Löwdin's projections in the DFT code, Au's d orbitals hold 9.72 electrons, and dxy + dx²−y² − (dxz + dyz)/2 − dz² is +0.01, with z along the axis of Vzz. These counts move charge from anions to cations, so they compare only between sites with like neighbours, and to about 0.03 electron. A positive imbalance makes Vzz more positive, but uneven p orbitals, which aren't counted, often outweigh it.", "The isomer shift is against a source in Pt, from the density at the nucleus by a straight line that is fitted to the measured shifts of 12 sites. It misses those by nearly a fifth of their range, so the shift isn't given as a value."]}, "run_times": {"this_property": ["r²SCAN single point with electric field gradients (10 atoms, 1,664 k-points): 2.5 min on 4 vCPUs (Intel Xeon).", "r²SCAN single point with electric field gradients on a coarser k-mesh as a check (10 atoms, 784 k-points): 80 s on 4 vCPUs (Intel Xeon).", "r²SCAN single point (10 atoms, 400 k-points): 23 s on 4 vCPUs (Intel Xeon).", "Together these used 17 vCPU-minutes."]}}